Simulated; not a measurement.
{"formula": "Na2BaH4", "space_group": "Cmcm", "property": "relaxed structure and formation energy", "method": {"name": "r²SCAN+rVV10", "program": "dft", "known_error": "On layered crystals in our tests, it missed measured formation enthalpies by 0.08 eV per atom and volumes by 1.9% on average. Its competing phases and elements may have used any of our builds. Put on one zero, their energies agreed within 0.13 meV per atom in nine of ten, but about one magnetic run in fifty ended in another state."}, "notes": ["A learned potential took the relaxation's first steps, and DFT finished it. No distortion of lower symmetry was looked for, except any that an order of spins or orbitals brings, so the crystal may be unstable against one.", "The hull is built from a list of measured and predicted phases of these elements, in the same method. Most of those were relaxed by a learned potential and then loosely by DFT, which in a few left the potential's cell as it was.", "The formation energy leaves out zero-point energy, which matters with so much hydrogen.", "A label such as H1 counts that element's sites, in the structure's order.", "The formation energy is relative to bcc Na, bcc Ba and H₂ molecules.", "Our list of phases has no other structure of this formula, so none was compared.", "The gap in r²SCAN+rVV10 is typically 20 to 30% too narrow, by our tests."], "structure": {"cell": {"a": 3.686, "b": 11.142, "c": 11.145}, "sites": [["Na", "8f", 0, 0.3648, 0.064], ["Ba", "4c", 0, 0.1056, 0.25], ["H", "4a", 0, 0, 0], ["H", "4c", 0, 0.4373, 0.25], ["H", "8f", 0, 0.2825, 0.6171]], "relaxed_in": "r²SCAN+rVV10", "before_relaxation": {"source": "a calculated one from the Alexandria database", "space_group": "Cmcm", "cell": {"a": 3.733, "b": 11.274, "c": 11.063}, "sites": [["Na", "8f", 0, 0.3656, 0.0639], ["Ba", "4c", 0, 0.1035, 0.25], ["H", "4a", 0, 0, 0], ["H", "4c", 0, 0.4392, 0.25], ["H", "8f", 0, 0.2836, 0.6184]]}}, "values": {"formation_energy_eV_per_atom": -0.391, "energy_above_hull_meV_per_atom": 64, "cohesive_energy_eV_per_atom": 2.37, "band_gap_eV": 3.28, "gap_is_direct": false, "least_direct_gap_eV": 3.29, "density_g_per_cm3": 2.72, "volume_Å3_per_atom": 16.35, "magnetic_order": "none", "dimensions_of_bonding": 3, "is_polar": false, "nearest_neighbours_Å": {"Na–H": 2.22, "Ba–H": 2.63}, "neighbours": {"Na": "6 H at 2.22 to 2.54 Å [NaH₆ octahedron, uneven bonds, angles 85 to 96°]", "Ba": "8 H (2 at 2.63, 4 at 2.67 and 2 at 3.02 Å)", "H1": "4 Na at 2.48 Å and 2 Ba at 3.02 Å", "H2": "2 Na at 2.23 Å (137° apart) and 2 Ba at 2.63 Å", "H3": "3 Na (1 at 2.22 and 2 at 2.54 Å) and 2 Ba at 2.67 Å"}, "shortest_distances_of_other_pairs_Å": {"Na–Na": 3.33, "Na–Ba": 3.55, "Ba–Ba": 3.69}, "lowest_mixture_of_other_formulas": [{"formula": "NaH", "space_group": "Fm-3m", "share_of_atoms": 0.571, "formation_energy_eV_per_atom": -0.3, "structure_is_from": "the Materials Project"}, {"formula": "BaH2", "space_group": "Pnma", "share_of_atoms": 0.429, "formation_energy_eV_per_atom": -0.661, "structure_is_from": "the Materials Project"}], "energy_above_that_mixture_meV_per_atom": 64}, "notes_on_the_results": {"notes": ["Through its 6 H, Na shares edges with 5 Na and 5 Ba, and corners with 3 Na (Na–H–Na 137 to 180°) and 2 Ba. Through its 8 H, Ba shares faces with 2 Ba, edges with 10 Na, and corners with 4 Na and 2 Ba.", "No moments survive from a start with parallel spins.", "The band gap is indirect, from the zone-boundary point k = (0, 0, 0.5) to Γ. At their nearest, the two edges' k-points lie 0.28 Å⁻¹ apart. The least direct gap lies at Γ. Here k is in the reciprocal axes of the conventional cell."]}, "run_times": {"relaxation_and_ground_state": ["The learned potential PET-MAD, first guess at the structure, which DFT may not use (14 atoms): 11 s on 4 vCPUs (AMD EPYC).", "r²SCAN+rVV10 single point (14 atoms, 48 k-points, spin-polarised): 15 s on 4 vCPUs (Intel Xeon).", "r²SCAN+rVV10 relaxation, 2 runs (14 atoms): 10 s (48 k-points, 7 steps) and 11 s (180 k-points, 2 steps) on 16 vCPUs (Intel Xeon).", "r²SCAN+rVV10 single point with band energies (14 atoms, 48 k-points, bands at 71 k-points): 8 s on 16 vCPUs (Intel Xeon).", "r²SCAN+rVV10 single point with band energies, 3 runs (14 atoms, 48 k-points): from 11 s (bands at 21 k-points) to 13 s (bands at 10 k-points) on 4 vCPUs (Intel Xeon), summing to 35 s.", "Together these used 12 vCPU-minutes."]}}